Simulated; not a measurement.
{"formula": "GaAs", "space_group": "F-43m", "property": "a dopant's or impurity's charge states, levels and formation energy", "of": {"defect": "Be on Ga's site"}, "series": ["Guests on Ga's site in GaAs (F-43m)", "Be on Ga's site in different crystals"], "results": {"r²SCAN": {"method": {"name": "r²SCAN supercell at one k-point, searched from several starting structures in PBEsol, corrected for its size, and set against HSE06's band edges, with the energies of the states that are stable or nearly so from a larger supercell of 128 atoms at four k-points", "program": "VASP 6.6.1 for the supercells and the alignment of the band edges, and our DFT code for the host's permittivities, gap in HSE06 and competing phases, with our own scripts for the search, the relaxations and the size correction", "known_error": "As it's run here, 23 levels of single acceptors were 0.20 eV from measured ones on average, or 48% of their mean depth, and mostly too deep. It gave no value for 1 more, which may be the harder ones. The tests of the method as it's run here weren't blind: the calculation, and our rules for which values count, were refined after results on those cases had been seen, though nothing was fitted to them. With earlier builds and no larger supercell, a blind test missed our pass mark on 15 acceptors, whose depths were 0.20 eV from measured ones on average (75% of the mean depth), and mostly too large. Formation energies were checked only for 8 interstitial 3d metals in Si, and were 0.43 eV (16%) from measured ones on average, and mostly too low.", "formation_energies": "They are VASP's, all raised by 0.01 eV, which is our DFT code's difference from it on single points at a charge of −1, each with its own elements. That is because VASP's PAW files here are lighter."}, "values": {"host_band_gap_in_HSE06_eV": 1.36, "stable_charges": [0, -1], "transition_levels": [{"charges": "0/-1", "rests_on": "a hydrogen-like model with r²SCAN's band mass", "above_valence_band_eV": 0.03, "below_conduction_band_eV": 1.33, "kind": "shallow acceptor"}], "formation_energy_with_fermi_level_at_valence_band_top_eV": {"0": 0.46, "-1": 0.49}, "formation_energy_with_fermi_level_in_mid_gap_eV": -0.19, "growth_for_these_energies": {"favours_the_defect": "most", "chemical_potentials_from_elements_at_0_K_eV": {"Be": -0.1, "Ga": -0.6}, "in_equilibrium_with": ["solid Be₃As₂ from our own calculations", "solid BeAs₂ (structure by analogy)"]}}, "bader_charges": {"method": "Bader's partition of r²SCAN's density in our DFT code, on VASP's structures and spins, in units of e. They are usually much smaller than formal charges.", "by_the_cell's_charge": {"−1": {"guest": 1.57, "atom_that_it_replaces": 0.77, "nearest_neighbours": [{"element": "As", "count": 4, "mean_charge": -1.01, "in_the_perfect_crystal": -0.77}]}}}, "second_code": {"method": "Our DFT code repeated the stable states in r²SCAN as single points on VASP's structures and spins, with its own PAW files and its own energies of the elements. It then searched each for a lower electronic state, with the spin free and the atoms held. The structures, the band edges, any change in a larger supercell and any hydrogen-like estimate are taken from the first calculation, so those aren't checked.", "formation_energy_from_the_elements_in_mid_gap": {"VASP_eV": 0.31, "dft_eV": 0.32, "difference_as_percent": 1.6}, "search_by_charge": {"−1": "It found no state more than 0.05 eV lower."}}}, "HSE06": {"method": {"name": "HSE06 supercell at one k-point, with the atoms relaxed from where r²SCAN left them after a search in PBEsol, and corrected for its size, with r²SCAN's changes of energy in a larger supercell of 128 atoms at four k-points", "program": "Our DFT code, after the semilocal runs in VASP 6.6.1, with our own scripts for the search, the relaxations and the size correction", "known_error": "As it's run here, 22 levels of single acceptors were 0.12 eV from measured ones on average, or 29% of their mean depth. It gave no value for 2 more, which may be the harder ones. The tests of the method as it's run here weren't blind: the calculation, and our rules for which values count, were refined after results on those cases had been seen, though nothing was fitted to them."}, "values": {"host_band_gap_eV": 1.36, "stable_charges": [0, -1], "transition_levels": [{"charges": "0/-1", "rests_on": "a hydrogen-like model with r²SCAN's band mass", "above_valence_band_eV": 0.03, "below_conduction_band_eV": 1.33, "kind": "shallow acceptor"}]}}, "DD-RSH-CAM": {"method": {"name": "DD-RSH-CAM supercell at one k-point, with the atoms relaxed from where r²SCAN left them after a search in PBEsol, and corrected for its size, with r²SCAN's changes of energy in a larger supercell of 128 atoms at four k-points", "program": "Our DFT code, after the semilocal runs in VASP 6.6.1, with our own scripts for the search, the relaxations and the size correction", "known_error": "As it's run here, 20 levels of single acceptors were 0.53 eV from measured ones on average, or 122% of their mean depth, and mostly too deep. We count that as a miss. It gave no value for 4 more, which may be the harder ones. The tests of the method as it's run here weren't blind: the calculation, and our rules for which values count, were refined after results on those cases had been seen, though nothing was fitted to them."}, "values": {"host_band_gap_eV": 1.57, "stable_charges": [0, -1], "transition_levels": [{"charges": "0/-1", "rests_on": "a hydrogen-like model with r²SCAN's band mass", "above_valence_band_eV": 0.03, "below_conduction_band_eV": 1.54, "kind": "shallow acceptor"}]}}}, "agreement": "The functionals r²SCAN, HSE06 and DD-RSH-CAM agree that this defect can turn negative (an acceptor level), and that it is stable at a charge of 0 and −1. A level counts here however deep it is, and needn't dope the crystal. The one level that can be compared is (0/−1): r²SCAN, HSE06 and DD-RSH-CAM make it shallow by the same hydrogen-like model, and differ by under 1% of the gap. These results aren't independent: the hybrids start from r²SCAN's structures and spins, or from each other's, and try no other charge, and r²SCAN takes HSE06's band edges.", "formation_energy_from_the_elements_in_mid_gap": {"about": "The guest comes from its element at 0 K, and any atom that it replaces returns to its own, so no compound limits their chemical potentials. The Fermi level is in the middle of HSE06's gap, and each method has its own lowest charge there. The elements have r²SCAN's structures and magnetic orders in each method, but for weak moments and moves worth under 0.05 eV, and any change that r²SCAN found in a larger supercell is added in each. Unless it's noted otherwise, the r²SCAN and rev-vdW-DF2 values are VASP's, shifted by our DFT code's difference from it on single points in r²SCAN. The HSE06 value comes from the same code and supercells as its levels, with no dispersion forces. The rev-vdW-DF2 value comes from single points in VASP on r²SCAN's structures and spins, at each charge within 0.5 eV of the lowest in r²SCAN. HSE06's and rev-vdW-DF2's formation energies haven't been checked against measurements.", "r²SCAN": {"program": "VASP, shifted towards our DFT code", "charge": -1, "energy_eV": 0.32}, "HSE06": {"program": "our DFT code", "charge": -1, "energy_eV": 0.35, "by_charge_with_fermi_level_at_valence_band_top_eV": {"−1": 1.03}}, "rev-vdW-DF2": {"program": "VASP, shifted towards our DFT code", "charge": -1, "energy_eV": 0.08}, "agreement": {"on_the_sign": "too near zero to tell", "spread_eV": 0.27, "spread_as_percent_of_the_mean_size": 108}}, "explaining_quantities": {"about": "These are for the first supercell, and the charges that came out stable, except those whose energy is only an estimate. Each functional relaxes from the last one's structure, and stops once it's predicted to gain under 8 meV more (16 in r²SCAN, after its first step), so distances may be a few hundredths of an Å off its own minimum, or still the last one's. One k-point can split bonds that should be equal, by as much as 6% for a soft centre in a narrow gap, and so a splitting of that size doesn't show a real distortion. A guest's move off its site may be false too. Orbitals are Kohn–Sham ones at the supercell's one k-point, which misses the band edges, and count from that functional's own valence-band top with no correction for the cell's charge, so they aren't transition levels. The nearest atoms needn't all be bonded.", "host_band_edges_on_r²SCAN's_structure_with_the_mean_potentials_aligned": {"r²SCAN": {"valence_band_top_eV": 0.0, "conduction_band_bottom_eV": 0.93}, "HSE06": {"valence_band_top_eV": -0.17, "conduction_band_bottom_eV": 1.19}}, "host_static_permittivity_in_r²SCAN_principal_values": [13.6, 13.6, 13.6], "r²SCAN": {"moments_and_shares": "within VASP's atomic spheres", "nearest_atoms_of_the_replaced_atom_Å": {"As": [2.45, 2.45, 2.45, 2.45]}, "by_charge": {"-1": {"nearest_atoms_Å": {"As": [2.29, 2.29, 2.3, 2.31]}, "guest_off_its_site_Å": 0.05, "largest_move_of_a_host_atom_Å": 0.18, "the_cell's_moment_μB": 0, "highest_filled_orbital": {"eV": -0.06, "percent_on_the_guest": 1}, "lowest_empty_orbital": {"eV": 1.9, "percent_on_the_guest": 0}}}}, "HSE06": {"moments_and_shares": "Hirshfeld's and Voronoi's, in our DFT code", "nearest_atoms_of_the_replaced_atom_Å": {"As": [2.45, 2.45, 2.45, 2.45]}, "by_charge": {"-1": {"nearest_atoms_Å": {"As": [2.29, 2.29, 2.3, 2.3]}, "guest_off_its_site_Å": 0.05, "largest_move_of_a_host_atom_Å": 0.19, "the_cell's_moment_μB": 0, "highest_filled_orbital": {"eV": -0.14, "percent_on_the_guest": 1}, "lowest_empty_orbital": {"eV": 2.34, "percent_on_the_guest": 1}}}}, "DD-RSH-CAM": {"moments_and_shares": "Hirshfeld's and Voronoi's, in our DFT code", "nearest_atoms_of_the_replaced_atom_Å": {"As": [2.45, 2.45, 2.45, 2.45]}, "by_charge": {"-1": {"nearest_atoms_Å": {"As": [2.28, 2.28, 2.29, 2.29]}, "guest_off_its_site_Å": 0.06, "largest_move_of_a_host_atom_Å": 0.2, "the_cell's_moment_μB": 0, "highest_filled_orbital": {"eV": -0.12, "percent_on_the_guest": 1}, "lowest_empty_orbital": {"eV": 2.42, "percent_on_the_guest": 1}}}}}, "structure": {"host": {"relaxed_in": "r²SCAN", "relaxed_by": "our DFT code", "cell": {"a": 5.668}, "sites": [["Ga", "4a", 0, 0, 0], ["As", "4c", 0.25, 0.25, 0.25]], "starting_structure": "a measured one from the Crystallography Open Database"}, "defect_in_r²SCAN": {"supercell_vectors_Å": [[-8.502, 0.0, 8.502], [0.0, 8.502, 8.502], [-8.502, 8.502, 0.0]], "the_16_nearest_atoms_from_the_guest_by_charge_Å": {"-1": [["As", -1.35, -1.29, 1.34], ["As", 1.34, -1.29, -1.35], ["As", 1.31, 1.38, 1.31], ["As", -1.32, 1.37, -1.31], ["Ga", -0.04, -2.76, 2.8], ["Ga", 2.8, -2.76, -0.04], ["Ga", 0.02, -2.76, -2.81], ["Ga", -2.82, -2.76, 0.02], ["Ga", 2.79, 0.08, 2.79], ["Ga", -2.8, 0.08, -2.8], ["Ga", 2.8, 0.03, -2.81], ["Ga", -2.82, 0.03, 2.8], ["Ga", 2.79, 2.85, 0.01], ["Ga", 0.01, 2.85, 2.79], ["Ga", -0.03, 2.84, -2.8], ["Ga", -2.8, 2.84, -0.02]]}}}, "notes": {"on all the methods": ["Charges from +1 to −1 were calculated, in a supercell of 54 atoms whose images lie 12.0 Å apart. There, at one mean-value k-point, away from Γ, VASP relaxed twelve defect structures with PBEsol, and then, with r²SCAN, the best at each charge that the defect held. A relaxation stops, often at its first step in the second functional, once it is predicted to gain under 4 meV more in the first or 8 meV in the second (16 after its first step), and that gain is counted. One that runs out of steps may have up to 50 meV left. The size correction (after Kumagai and Oba) uses a static permittivity of 13.6. Of the structures in PBEsol, 4 began from random distortions, at a charge of −1. Where PBEsol left other forms near the best there, the lowest few were relaxed in r²SCAN too. That stage found no clearly lower state that is counted.", "Only the nearest neighbours are listed, so longer bonds may be left out.", "Every value leaves out spin–orbit coupling, which in r²SCAN narrows the host's gap by 0.11 eV (11%).", "The host was relaxed with its symmetry kept. On a coarser k-mesh that both codes took, VASP's gap with the supercell's PAW files differs from our DFT code's in HSE06 by −0.016 eV (−1.2%), and in DD-RSH-CAM by −0.075 eV (−4.7%). The conduction-band bottom is set by our DFT code's gap, so depths below it from VASP's cells would change by as much against VASP's own.", "DD-RSH-CAM's share of exact exchange comes from the electronic permittivity in r²SCAN, and wasn't made self-consistent. Fitted to the screening in the random-phase approximation on r²SCAN's bands, its inverse range is 1.20 Å⁻¹.", "The search can still miss a lower structure. In 91 settled defects of a random sample, twelve further random starting structures at each charge that they held lowered the least energy at some Fermi level by over 0.1 eV in 11, in r²SCAN's first supercell. The median of those falls was 0.4 eV (17% of the gap), and the largest 1.9 eV. Counting unstable charges too, 27 of 424 states fell by over 0.1 eV. This record's values include no such further random structures.", "To scale any error here, 0.1 eV is 7.4% of this crystal's gap in HSE06. The tests and other runs of ours that the methods' notes cite mostly used earlier builds of the programs."], "on r²SCAN": ["Aligned by the mean electrostatic potential, HSE06's valence-band top lies 0.17 eV below r²SCAN's, and its conduction-band bottom 0.25 eV above r²SCAN's, whose gap is 0.93 eV with the supercell's settings. Unless it is said below, a deep level stays put while those edges move, so its depth changes by that edge's shift.", "With r²SCAN, VASP also relaxed the states that are stable or nearly so in a larger supercell, of 128 atoms whose images lie 16.0 Å apart, and corrected them likewise. That changed their energies by 0.00 eV at −1. In that cell they and the perfect crystal were last relaxed with four k-points in place of one, which by itself changed their energies by up to 0.01 eV. The results include those changes, while the structures are the first cell's. Any other charge takes the change of the nearest one that was repeated. Counting from the valence-band top, the first cell alone gave (0/−1) shallow, about 0.03 eV from the valence-band top by a hydrogen-like model.", "The level (0/−1) is shallow: no deeper state of its hole was found by a search that began in PBEsol, and a hydrogen-like model with a calculated band mass of 0.41 free-electron masses binds it by roughly 0.03 eV.", "At a charge of −1, it has 4 As at 2.30 Å, where Ga had 4 As at 2.45 Å.", "With the Fermi level less than 0.86 eV below the conduction-band bottom its energy is below zero, so it would form until it had pushed the Fermi level back.", "The chemical potentials rest on energies at 0 K in r²SCAN, by our DFT code, of the elements, the host and any competing phases, each relaxed within its symmetry and searched for lower magnetic states in small cells. Those phases were picked from lists of known and predicted crystals by earlier calculations and learned potentials' estimates, so one may have been missed. Unmeasured cells that seem to be only the host with a little of the guest weren't counted.", "The potentials depend on a compound of which our lists have no measured structure. If it isn't really so stable, the defect would usually cost less."], "on HSE06": ["Our DFT code then relaxed the perfect cell and two of the defect's structures in HSE06, on the same lattice. The perfect cell's atoms hardly moved. The valence-band top is the perfect cell's highest level, moved by HSE06's step from its k-point to the true top, and the gap of 1.4 eV is HSE06's by our DFT code.", "At each structure's end our DFT code searched for a lower electronic state, with the net spin free. The atoms were held in that search, so it can miss a state that is lower only once they have moved. For the states that count it found none more than 0.03 eV lower.", "With r²SCAN, VASP also relaxed the states that are stable or nearly so in a larger supercell, of 128 atoms whose images lie 16.0 Å apart, and corrected them likewise. That changed their energies by 0.00 eV at −1. In that cell they and the perfect crystal were last relaxed with four k-points in place of one, which by itself changed their energies by up to 0.01 eV. HSE06 wasn't run in that cell, and its energies at those charges are given the same changes. Any other charge takes the change of the nearest one that was repeated.", "As the Fermi level rises through the gap, the defect's charge goes from 0 to −1. (0/−1) is shallow: no deeper state of its hole was found, and a hydrogen-like model with a calculated band mass of 0.41 free-electron masses binds it by roughly 0.03 eV. No positive state was found to be stable in the gap.", "Counting from the valence-band top, the study from r²SCAN's energies, in the same gap, has (0/−1) shallow, about 0.03 eV from the valence-band top by a hydrogen-like model.", "At a charge of −1, it has 4 As at 2.29 Å, where Ga had 4 As at 2.45 Å.", "In HSE06 some of the charge is in a band at a charge of 0, so that state is left out.", "The defect's own relaxation in HSE06 gained 0.00 eV at −1.", "These further numbers aren't settled. A state at a charge of 0 isn't counted, since some of the charge is in a band. If it is counted, then by HSE06's own states, at 0 and −1, (0/−1) lies 0.08 eV above the valence-band top. The energy of so spread a hole depends on the cell. At its one k-point, the perfect crystal's highest filled level lies 0.19 eV below the valence-band top, and the hole gains up to 0.11 eV by exchange with itself.", "A shallow level's depth isn't the hybrid's own, since the model takes the mass and permittivity that the study in r²SCAN used."], "on DD-RSH-CAM": ["Our DFT code then relaxed the perfect cell and two of the defect's structures in DD-RSH-CAM, on the same lattice. The perfect cell's atoms hardly moved. The valence-band top is the perfect cell's highest level, moved by DD-RSH-CAM's step from its k-point to the true top, and the gap of 1.6 eV is DD-RSH-CAM's by our DFT code. DD-RSH-CAM's share of exact exchange falls from 100% at short range to 9% at long range, which is the inverse of the crystal's electronic permittivity, and is half way between at 0.4 Å.", "At each structure's end our DFT code searched for a lower electronic state, with the net spin free. The atoms were held in that search, so it can miss a state that is lower only once they have moved. For the states that count it found none more than 0.03 eV lower.", "With r²SCAN, VASP also relaxed the states that are stable or nearly so in a larger supercell, of 128 atoms whose images lie 16.0 Å apart, and corrected them likewise. That changed their energies by 0.00 eV at −1. In that cell they and the perfect crystal were last relaxed with four k-points in place of one, which by itself changed their energies by up to 0.01 eV. DD-RSH-CAM wasn't run in that cell, and its energies at those charges are given the same changes. Any other charge takes the change of the nearest one that was repeated.", "As the Fermi level rises through the gap, the defect's charge goes from 0 to −1. (0/−1) is shallow: no deeper state of its hole was found, and a hydrogen-like model with a calculated band mass of 0.41 free-electron masses binds it by roughly 0.03 eV. No positive state was found to be stable in the gap.", "Counting from the valence-band top, the study from r²SCAN's energies, in HSE06's gap of 1.4 eV, has (0/−1) shallow, about 0.03 eV from the valence-band top by a hydrogen-like model.", "At a charge of −1, it has 4 As at 2.29 Å, where Ga had 4 As at 2.45 Å.", "In DD-RSH-CAM some of the charge is in a band at a charge of 0, so that state is left out.", "The defect's own relaxation in DD-RSH-CAM gained 0.01 eV at −1.", "These further numbers aren't settled. A state at a charge of 0 isn't counted, since some of the charge is in a band. If it is counted, then by DD-RSH-CAM's own states, at 0 and −1, (0/−1) lies 0.16 eV above the valence-band top. The energy of so spread a hole depends on the cell. At its one k-point, the perfect crystal's highest filled level lies 0.17 eV below the valence-band top, and the hole gains up to 0.15 eV by exchange with itself.", "A shallow level's depth isn't the hybrid's own, since the model takes the mass and permittivity that the study in r²SCAN used."]}, "run_times": ["HSE06 single point, with a search for lower states, in our DFT code (54 atoms): 153 s on 8 vCPUs (AMD EPYC).", "HSE06 relaxation, with a search for lower states, in our DFT code (54 atoms): 97 s on 8 vCPUs (AMD EPYC).", "HSE06 band edges of the host in our DFT code (2 atoms): 4 s on 16 vCPUs (AMD EPYC).", "HSE06 relaxation, with a search for lower states, in our DFT code, 2 runs (54 atoms): 14 to 19 s each on one H200.", "DD-RSH-CAM single point, with a search for lower states, in our DFT code (54 atoms): 197 s on 8 vCPUs (AMD EPYC).", "DD-RSH-CAM relaxation, with a search for lower states, in our DFT code (54 atoms): 93 s on 8 vCPUs (AMD EPYC).", "DD-RSH-CAM band edges of the host in our DFT code (2 atoms): 6 s on 16 vCPUs (AMD EPYC).", "DD-RSH-CAM relaxation, with a search for lower states, in our DFT code, 2 runs (54 atoms): 18 to 19 s each on one H200.", "HSE06 single point of a reference in our DFT code, 2 runs (2 to 4 atoms): 12 to 23 s each on 8 vCPUs (AMD EPYC).", "r²SCAN single point, with a search for lower states, in our DFT code, 2 runs (54 atoms): 32 to 124 s each on 8 vCPUs (AMD EPYC, Intel Xeon).", "r²SCAN single point of a reference in our DFT code, 2 runs (2 to 4 atoms): 4 s each on 8 vCPUs (AMD EPYC)."]}